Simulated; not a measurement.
{"formula": "Ta2Nb5Co6", "space_group": "R-3m", "property": "altermagnetism and spin splitting", "method": {"name": "r²SCAN", "program": "dft", "known_error": "Its classing of a given order agreed with a second analysis for all 137 antiferromagnets in our tests, so it is as sure as the calculated order and structure."}, "notes": ["The values leave out spin–orbit coupling.", "The remaining notes are on the crystal's structure and ground state.", "r²SCAN puts the magnetic metals Cr, Fe and Co too low in energy beside many of their compounds, so one that has been made can seem unstable, most of all where that element is among its competing phases.", "r²SCAN can give a metal moments that are too large, or that the real one lacks, and can choose the wrong order."], "caution": "The crystal's structure or ground state is in some doubt; see the notes after the results.", "values": {"is_altermagnet": false, "largest_spin_moment_within_a_sphere_μB": 1.13}, "structure": {"cell": {"a": 4.944, "c": 26.409}, "sites": [["Ta", "6c", 0, 0, 0.4496], ["Nb", "3a", 0, 0, 0], ["Nb", "6c", 0, 0, 0.1654], ["Nb", "6c", 0, 0, 0.3456], ["Co", "18h", 0.1628, 0.8372, 0.7454]], "relaxed_in": "r²SCAN", "starting_structure": "a calculated one, made by putting other elements into a structure from the Materials Project or the Crystallography Open Database and relaxing it with the learned potential PET-OMat"}, "ground_state": {"method": "r²SCAN", "program": "dft", "energy_above_hull_meV_per_atom": 48, "magnetic_order": "antiferromagnetic"}, "notes_on_the_results": {"notes": ["In the calculated order, spins are opposed in 2/3 of the Co–Co pairs at 2.42 Å and in 2/3 at 2.53 Å. The real crystal's pattern can be another.", "It isn't an altermagnet, since an inversion takes one spin's atoms to the other's, which makes the two spins' bands the same at every k-point. None of the orders that were searched is one.", "The remaining notes are on the crystal's structure and ground state.", "Another structure of this formula, one from OQMD in space group R-3m too but with its atoms arranged differently, lies 9 meV per atom below the crystal.", "In its magnetic order, a distortion strains the crystal by up to 1.7% and shifts atoms by up to 0.01 Å, which is averaged out in the structure that is given."]}}